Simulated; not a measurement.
{"formula": "C14H22Cd2N6O12", "space_group": "P-1", "property": "Bader charges", "method": {"name": "r²SCAN+rVV10, with Bader's analysis of the density", "program": "our DFT code", "known_error": "In our tests on over 100 crystals, our DFT code's and VASP's mean charges of an element differed by 0.01 e in the median, and by about 0.3 e at most, in perchlorates, where our DFT code's match a calculation with all the electrons."}, "notes": ["Sites are numbered by element in the order of the structure's list, and are given only where an element's atoms differ by 0.05 e or more.", "A Bader charge is not an oxidation state: in a salt it's usually smaller, and in an alloy it also counts how the atoms share the space.", "Our own script averages the atoms' charges, and gives any maximum of the density on a bond between two like atoms of a non-metal or metalloid to those atoms.", "The remaining notes are on the crystal's structure and ground state.", "The gap in r²SCAN+rVV10 is typically 20 to 30% too narrow, by our tests."], "structure": {"cell": {"a": 7.528, "b": 7.725, "c": 9.6, "alpha": 82.01, "beta": 83.66, "gamma": 70.46}, "sites": [["Cd", "2i", 0.2162, 0.365, 0.1067], ["C", "2i", -0.0067, 0.7662, 0.4578], ["C", "2i", 0.0818, 0.9493, 0.0451], ["C", "2i", 0.1079, 0.6949, 0.6669], ["C", "2i", 0.1239, 0.7436, 0.0661], ["C", "2i", 0.1408, 0.2655, 0.4437], ["C", "2i", 0.3311, 0.7552, 0.4676], ["C", "2i", 0.4729, 0.5693, 0.4351], ["O", "2i", 0.013, 0.6713, 0.0265], ["O", "2i", 0.2705, 0.6437, 0.1273], ["O", "2i", 0.3291, 0.0734, 0.7533], ["O", "2i", 0.3694, 0.3584, 0.8921], ["O", "2i", 0.3995, 0.0353, 0.1541], ["O", "2i", 0.4686, 0.7757, 0.7907], ["N", "2i", 0.0674, 0.3106, 0.3135], ["N", "2i", 0.1496, 0.741, 0.5296], ["N", "2i", 0.4647, 0.9389, 0.796], ["H", "2i", 0.0092, 0.1954, 0.6542], ["H", "2i", 0.0547, 0.9979, 0.1498], ["H", "2i", 0.2062, 0.6669, 0.7474], ["H", "2i", 0.2105, 0.9772, 0.0015], ["H", "2i", 0.2833, 0.258, 0.4576], ["H", "2i", 0.3033, 0.85, 0.371], ["H", "2i", 0.3842, 0.8175, 0.5422], ["H", "2i", 0.3567, 0.2614, 0.8424], ["H", "2i", 0.4169, 0.5127, 0.3582], ["H", "2i", 0.4021, 0.402, 0.6178], ["H", "2i", 0.5057, 0.341, 0.8872]], "relaxed_in": "r²SCAN+rVV10", "starting_structure": "a measured one from the Crystallography Open Database"}, "values": {"mean_charges_e": {"Cd": 1.4, "C": 0.56, "O": -0.92, "N": -0.6, "H": 0.18}, "charges_of_unlike_sites_e": {"C1": 0.38, "C2": 0.02, "C3": 1.05, "C4": 1.68, "C5": 0.44, "C6": 0.35, "C7": 0.01, "O1": -1.28, "O2": -1.27, "O3": -0.56, "O4": -1.24, "O5": -0.58, "O6": -0.58, "N1": -1.32, "N2": -1.34, "N3": 0.87, "H1": 0.12, "H2": 0.05, "H3": 0.17, "H4": 0.07, "H5": 0.09, "H6": 0.07, "H7": 0.06, "H8": 0.63, "H9": 0.04, "H10": 0.02, "H11": 0.65}, "mean_basin_volumes_Å3": {"Cd": 14.8, "C": 8.6, "O": 15.8, "N": 10.6, "H": 5.2}}, "ground_state": {"method": "r²SCAN+rVV10", "program": "our DFT code", "energy_above_hull_meV_per_atom": 285, "magnetic_order": "none"}, "notes_on_the_results": {"notes": ["The remaining notes are on the crystal's structure and ground state.", "Its volume ends 6% smaller than in the measured structure from which it began. The calculation leaves out thermal and zero-point expansion."]}, "run_times": {"this_property": ["Our DFT code, r²SCAN+rVV10 single point with Bader charges (56 atoms, 80 k-points): 45 s on 16 vCPUs (AMD EPYC)."]}}